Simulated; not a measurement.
{"formula": "KAcS2", "space_group": "R-3m", "property": "band gap", "method": {"name": "HSE06, without phonons or spin–orbit coupling, but for the values that name the coupling", "program": "dft", "known_error": "In our tests on 150 semiconductors to which it gave 1 to 4 eV, HSE06 missed the measured gap by 0.3 eV on average, and was up to about 1 eV too narrow in ionic ones."}, "notes": ["The change that spin–orbit coupling makes to the gap is from HSE06 made self-consistent with it.", "In our tests on 16 gaps under 4 eV, HSE06 with the coupling was 0.2 eV narrower than measured on average, and it can be 1 eV narrower in an ionic crystal.", "Coordinates of k are in the reciprocal axes of the conventional cell."], "values": {"band_gap_eV": 3.77, "gap_type": "indirect", "valence_top_at": "Γ", "conduction_bottom_at": "zone-boundary point k = (0, 0.5, 1)", "least_direct_gap_eV": 3.92, "least_direct_gap_at": "zone-boundary point k = (0, 0.5, 1)", "band_gap_with_spin_orbit_eV": 3.69, "least_direct_gap_with_spin_orbit_eV": 3.79}, "structure": {"cell": {"a": 4.41, "c": 21.858}, "sites": [["K", "3a", 0, 0, 0], ["Ac", "3b", 0, 0, 0.5], ["S", "6c", 0, 0, 0.2395]], "relaxed_in": "r²SCAN+rVV10", "starting_structure": "a calculated one from the Alexandria database"}, "ground_state": {"method": "r²SCAN+rVV10", "program": "dft", "energy_above_hull_meV_per_atom": 0, "band_gap_eV": 3.18, "band_gap_with_spin_orbit_eV": 3.12, "magnetic_order": "none"}, "run_times": {"this_property": ["HSE06 single point with band energies (4 atoms, 49 k-points, bands at 4 k-points): 16 s on 16 vCPUs (AMD EPYC).", "HSE06 single point (4 atoms, 32 k-points): 5 s on 16 vCPUs (AMD EPYC).", "HSE06+SOC single point (4 atoms, 32 k-points): 1.8 min on 16 vCPUs (AMD EPYC).", "Together these used 34 vCPU-minutes."]}}